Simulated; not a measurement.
{"formula": "C8H16N2O4", "space_group": "P2_1/c", "property": "refractive index and optical absorption", "method": {"name": "r²SCAN+rVV10 by independent particles, moved to HSE06's gap, without excitons, local fields, phonons or spin–orbit coupling", "program": "dft", "known_error": "In our tests on three crystals of molecules or rare-gas atoms the refractive index was 6 to 9% too high, partly because their relaxed cells are denser than the measured ones."}, "notes": ["Local fields, which are strong in a molecule or a molecular ion, would lower the index most along its bonds, and can halve the birefringence, though they hardly changed a carbonate's.", "The onsets rest on HSE06's gap, which is too narrow in such crystals, and leave out excitons, which lower a real edge and so take back much of that error, or reverse it. In our two tests, that gap lay 0.3 and 0.4 eV above the measured edge of absorption.", "Coordinates of k are in the reciprocal axes of the conventional cell.", "The remaining notes are on the crystal's structure and ground state.", "In a crystal of molecules, the gap in r²SCAN+rVV10 was typically 35 to 45% narrower than by G₀W₀ in our tests."], "caution": "The crystal's structure or ground state is in some doubt; see the notes after the results.", "structure": {"cell": {"a": 3.923, "b": 11.014, "c": 10.971, "beta": 95.58}, "sites": [["C", "4e", 0.0796, 0.0626, 0.0053], ["C", "4e", 0.2301, 0.1217, 0.5516], ["C", "4e", 0.2164, 0.0908, 0.1358], ["C", "4e", 0.4465, 0.7348, 0.2289], ["H", "4e", 0.0394, 0.6446, 0.9453], ["H", "4e", 0.1069, 0.6326, 0.526], ["H", "4e", 0.2743, 0.6626, 0.1926], ["H", "4e", 0.2844, 0.0714, 0.9451], ["H", "4e", 0.2694, 0.0777, 0.465], ["H", "4e", 0.3195, 0.0636, 0.6289], ["H", "4e", 0.631, 0.7541, 0.1633], ["H", "4e", 0.3018, 0.683, 0.7433], ["O", "4e", 0.1855, 0.0226, 0.2234], ["O", "4e", 0.4314, 0.2313, 0.5526], ["N", "4e", 0.3798, 0.198, 0.1543]], "relaxed_in": "r²SCAN+rVV10", "starting_structure": "a measured one from the Crystallography Open Database"}, "values": {"refractive_index_at_long_wavelengths": 1.61, "electronic_permittivity": 2.58, "refractive_index_at_589_nm": 1.62, "refractive_index_at_589_nm_by_polarisation": {"along a": 1.55, "perpendicular to the ab plane": 1.63, "along b": 1.68}, "birefringence_at_long_wavelengths": 0.123, "birefringence_at_589_nm": 0.132, "abbe_number": 56, "onset_of_direct_absorption_at_1_per_μm_eV": 6.37, "onset_above_band_gap_eV": 0.01, "onset_of_direct_absorption_at_10_per_μm_eV": 6.41, "direct_absorption_at_589_nm_per_μm": 0, "efficiency_of_an_ideal_solar_cell_0.5_μm_thick_by_direct_absorption_percent": 0.0}, "ground_state": {"method": "r²SCAN+rVV10", "program": "dft", "energy_above_hull_meV_per_atom": 281, "magnetic_order": "none"}, "notes_on_the_results": {"notes": ["Every transition is moved up by 1.18 eV, which makes the least direct gap 6.37 eV, as in HSE06. That is also its band gap, to within 0.02 eV.", "The transition across r²SCAN+rVV10's least direct gap, at the zone-boundary point k = (0.5, 0, 0), is weak: its Kane energy 2|p|²/m is 0.07 eV, as a mean over polarisations. That is summed over the 2 transitions within about 0.03 eV of the lowest. The first transition at that point whose mean Kane energy is 1 eV or more lies 0.60 eV higher. But absorption is strong just above that gap, so the transition across the least direct gap doesn't describe the edge.", "Some polarisation reaches 1 per μm at 6.37 eV, and at 6.47 eV all of them do, a spread of 0.11 eV. The first polarisation lies along b and the last at 26° from c, 90° apart.", "Up to 13 eV, the mean ε₂, smoothed by 0.1 eV, has peaks of 2.5 at 6.6 eV and 2.1 at 9.5 eV.", "The remaining notes are on the crystal's structure and ground state.", "Its volume ends 10% smaller and its cell's a ends 8% shorter than in the measured structure from which it began. The calculation leaves out thermal and zero-point expansion."]}, "run_times": {"this_property": ["HSE06 single point with band energies (60 atoms, 12 k-points, bands at 5 k-points): 38 s on 16 vCPUs (Intel Xeon).", "r²SCAN+rVV10 single point with independent-particle optics (60 atoms, 40 k-points, 20-point k-mesh for the optics, 209 bands, k·p interpolation between the k-points): 50 s on 16 vCPUs (Intel Xeon).", "r²SCAN+rVV10 single point with independent-particle optics (60 atoms, 40 k-points, 1 k-point for the optics, 90 empty bands): 27 s on 16 vCPUs (Intel Xeon).", "Together these used 31 vCPU-minutes."]}}